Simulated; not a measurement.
{"material": "AlN with Mg on 16.7% of the cation sites and Hf on 16.7% of the cation sites, as a (0001) film at 0% biaxial strain", "wanted": "its permittivity, stiffness and piezoelectric constants", "series": ["AlN with 8 Mg on cation sites and 8 X on cation sites, in a cell of 48 formula units, as a film at 0% strain: the element X changes", "AlN with n Mg on cation sites and n Hf on cation sites, in a cell of 48 formula units, as a film at 0% strain: the number n changes", "AlN with 8 X on cation sites and 8 Hf on cation sites, in a cell of 48 formula units, as a film at 0% strain: the element X changes", "AlN with 8 Mg on cation sites and 8 Hf on cation sites, in a cell of 48 formula units, as a film: the strain changes"], "method": "Plane-wave PAW DFT in our DFT code, at 0 K, in a neutral periodic cell of 48 formula units, Al32Mg8Hf8N48, with a smooth cutoff centred at 570 eV (510 in HSE06). Structures were searched with the learned potential PET-MAD, and relaxed on the forces of r²SCAN+rVV10. The cations are in one fixed quasi-random arrangement. The film is a bulk cell with no surfaces, whose plane is held at this strain from the same composition's stress-free wurtzite phase (positive is tensile). Its height is free. Values in r²SCAN, PBEsol and LDA are each relaxed again in that functional, on its own lattice. Gaps are between the last filled and the first empty level on four k-points that include Γ, after a search for lower electronic states, and HSE06's are on the r²SCAN+rVV10 structures. Optical permittivities and Born charges are by perturbation theory, on k-points that our DFT code refines. The ions' harmonic response, the stiffness and the Berry phases are by finite differences on the k-point (¼, ¼, ¼).", "definitions": "Permittivities are relative and at fixed strain, stiffnesses are at fixed field, and piezoelectric constants are the proper ones. All are those of one domain, with no part from moving walls, hopping defects or a change of phase. Axis 3 is c, from a cation to the anion that it bonds along c, and the tensors are averaged about it. d33f = e33/C33 and e31f = e31 − e33·C13/C33 are a clamped film's, kt² = e33²/(e33² + ε₀·ε33·C33), and the sound speed is the longitudinal one at open circuit. Stiffnesses are the slopes of the stress in the strained state, and C13 is that of σ3. The effective polar frequency is that at which one vibration with all the Born charges' strength would give the ions' part of the permittivity. The shifts are means along axis 3, for a field or a strain along it, and linearity is tested only there. Coordinations are Hoppe's effective ones.", "known_errors": ["Mean errors of r²SCAN+rVV10 against measurements at room temperature, with marks that were set beforehand: undoped wurtzites' stiffness, 5% on 15 values (mark 10%); undoped wurtzites' piezoelectric constants, 17% on 6 values (mark 20%); undoped wurtzites' static permittivity, 8% on 5 values (mark 15%); AlScN's stiffness, 5% on 14 values (mark 10%) and 8% on 6 changes with doping (mark 50%); AlScN's piezoelectric constants e, 10% on 11 values (mark 20%) and 22% on 2 changes with doping (mark 50%); AlScN's piezoelectric constants d, 13% on 7 values (mark 30%); d33 in wurtzite alloys other than AlScN, 57% on 4 values (mark 30%), which misses; their gain in d33, 37% on 6 changes with doping (mark 50%); AlN alloys' coupling, 36% on 7 values (mark 30%) and 65% on 2 changes with doping (mark 50%), which misses; AlN alloys' sound speed, 6% on 5 values (mark 7%) and 20% on 3 changes with doping (mark 50%); AlN alloys' static permittivity, 19% on 8 values (mark 20%); wurtzites' optical permittivity, 12% on 11 values (mark 10%) and 37% on 5 changes with doping (mark 50%), which misses.", "For AlN and its alloys alone, the sizes were off by these amounts: static permittivity −35 to +15% (9 values); constants e −13 to +24% (14 values); constants d −22 to +28% (9 values); coupling −4 to +94% (7 values); stiffness −16 to +14% (19 values); optical permittivity −6 to −3% (3 values).", "Most alloys' measured values are films' or resonators', and laboratories differ by up to about half, so that error may not all be the method's. Strained films, GaN's piezoelectric constants and hosts other than AlN, GaN and ZnO weren't checked against measurements.", "Against denser k-meshes, in three alloys, the semilocal permittivities, stiffnesses and e33 moved by 0.2% at most, and the shears' e by under 2%.", "In 8 polar cells VASP, along our DFT code's patterns of shifts, differed on average by 12.6% in the ions' part of ε33, 1.2% in e33 and 0.3% in C33.", "In 12 nitride alloys, the standard deviation between two or three quasi-random arrangements was 0 to 8% in e33, 1 to 12% in d33f and 0 to 5% in ε33."], "phases": {"wurtzite": {"static_permittivity_33": {"r²SCAN+rVV10": 11.94, "r²SCAN": 11.9, "PBEsol": 12.79, "LDA": 12.61}, "static_permittivity_11": {"r²SCAN+rVV10": 8.9, "r²SCAN": 8.92, "PBEsol": 9.48, "LDA": 9.29}, "optical_permittivity_33": {"r²SCAN+rVV10": 5.01, "r²SCAN": 4.99, "PBEsol": 5.51, "LDA": 5.44}, "optical_permittivity_11": {"r²SCAN+rVV10": 4.76, "r²SCAN": 4.74, "PBEsol": 5.2, "LDA": 5.14}, "e33_C_per_m2": {"r²SCAN+rVV10": 2.37, "r²SCAN": 2.28, "PBEsol": 2.45, "LDA": 2.58}, "e31_C_per_m2": {"r²SCAN+rVV10": -0.68, "r²SCAN": -0.65, "PBEsol": -0.7, "LDA": -0.73}, "e15_C_per_m2": {"r²SCAN+rVV10": -0.28, "r²SCAN": -0.27, "PBEsol": -0.3, "LDA": -0.32}, "d33f_pm_per_V": {"r²SCAN+rVV10": 10.22, "r²SCAN": 9.75, "PBEsol": 11.73, "LDA": 11.96}, "e31f_C_per_m2": {"r²SCAN+rVV10": -1.93, "r²SCAN": -1.81, "PBEsol": -2.1, "LDA": -2.26}, "thickness_coupling_kt2_percent": {"r²SCAN+rVV10": 18.6, "r²SCAN": 17.4, "PBEsol": 20.3, "LDA": 21.7}, "C33_GPa": {"r²SCAN+rVV10": 232, "r²SCAN": 234, "PBEsol": 209, "LDA": 216}, "C11_GPa": {"r²SCAN+rVV10": 313, "r²SCAN": 312, "PBEsol": 292, "LDA": 306}, "C12_GPa": {"r²SCAN+rVV10": 140, "r²SCAN": 137, "PBEsol": 136, "LDA": 144}, "C13_GPa": {"r²SCAN+rVV10": 122, "r²SCAN": 119, "PBEsol": 120, "LDA": 128}, "C44_GPa": {"r²SCAN+rVV10": 101, "r²SCAN": 101, "PBEsol": 92, "LDA": 96}, "sound_speed_along_c_km_per_s": {"r²SCAN+rVV10": 7.71, "r²SCAN": 7.7, "PBEsol": 7.42, "LDA": 7.51}, "gap_eV": {"r²SCAN+rVV10": 2.66, "r²SCAN": 2.68, "PBEsol": 2.26, "LDA": 2.21, "HSE06": 3.47}, "lattice_constants_A": {"r²SCAN+rVV10": [3.236, 5.032], "r²SCAN": [3.239, 5.046], "PBEsol": [3.244, 5.033], "LDA": [3.219, 4.984]}, "what_explains_them_in_r²SCAN+rVV10": {"c_over_a": 1.555, "mean_u": 0.3898, "least_and_most_buckling_of_a_column_A": [0.35, 0.66], "volume_per_cation_site_A3": 22.82, "density_g_per_cm3": 4.789, "by_element": {"Al": {"coordination": 3.9, "bond_A": 1.902, "bader_charge_e": 2.49, "born_charge_11_33_e": [2.61, 2.74], "shift_against_N_pm_per_MV_per_cm": 0.25, "shift_against_N_pm_per_percent_of_strain": 0.97}, "Mg": {"coordination": 3.9, "bond_A": 2.06, "bader_charge_e": 1.69, "born_charge_11_33_e": [1.84, 2.02], "shift_against_N_pm_per_MV_per_cm": 0.32, "shift_against_N_pm_per_percent_of_strain": 1.56}, "Hf": {"coordination": 4.0, "bond_A": 2.042, "bader_charge_e": 2.32, "born_charge_11_33_e": [3.54, 4.0], "shift_against_N_pm_per_MV_per_cm": 0.45, "shift_against_N_pm_per_percent_of_strain": 2.52}, "N": {"coordination": 3.8, "bond_A": 1.94, "bader_charge_e": -2.33, "born_charge_11_33_e": [-2.63, -2.83]}}, "mean_stress_in_the_plane_GPa": 0.0, "effective_polar_frequency_11_33_per_cm": [610, 504], "ions'_part_of_the_permittivity_33": {"linear": 6.92, "between fields of ±1 MV/cm": 6.91}, "with_the_ions_clamped": {"e33_C_per_m2": -0.45, "C33_GPa": 397}, "ions'_part_of_e33_C_per_m2": {"linear": 2.81, "between strains of ±0.5%": 2.82}}}}, "changes": {"from": "AlN with Mg on 16.7% of the cation sites and Hf on 16.7% of the cation sites, stress-free", "the wurtzite phase's static permittivity along c": {"r²SCAN+rVV10": 0.0, "r²SCAN": 0.01, "PBEsol": 0.0, "LDA": 0.0, "methods_agree_on_the_sign": "too close to tell"}, "the wurtzite phase's e33, in C/m²": {"r²SCAN+rVV10": 0.0, "r²SCAN": 0.01, "PBEsol": 0.0, "LDA": 0.0, "methods_agree_on_the_sign": "too close to tell"}, "the wurtzite phase's d33 with its plane clamped, in pm/V": {"r²SCAN+rVV10": 0.0, "r²SCAN": 0.01, "PBEsol": 0.01, "LDA": 0.02, "methods_agree_on_the_sign": "too close to tell"}, "the wurtzite phase's thickness coupling kt², in %": {"r²SCAN+rVV10": 0.0, "r²SCAN": 0.0, "PBEsol": 0.1, "LDA": 0.1, "methods_agree_on_the_sign": "too close to tell"}, "the wurtzite phase's C33, in GPa": {"r²SCAN+rVV10": 0, "r²SCAN": 0, "PBEsol": 0, "LDA": 0, "methods_agree_on_the_sign": "too close to tell"}}, "r²SCAN+rVV10_structure_of_the_wurtzite_phase": {"cell_A": [[9.708, 0.0, 0.0], [0.0, 11.209, 0.0], [0.0, 0.0, 10.064]], "fractional_positions": {"Al": "0.9939 0.0088 0.9986; 0.1667 0.2414 0.0019; 0.0024 0.1607 0.2505; 0.9936 0.0061 0.5028; 0.1600 0.2493 0.5036; 0.9987 0.1692 0.7501; 0.1673 0.4092 0.7482; 0.9955 0.6736 0.2582; 0.1616 0.9299 0.2521; 0.9953 0.4964 0.5153; 0.9884 0.6683 0.7474; 0.1649 0.9312 0.7518; 0.3293 0.1661 0.2569; 0.5044 0.4041 0.2542; 0.5064 0.2447 0.5074; 0.3375 0.4935 0.0056; 0.5057 0.7533 0.9918; 0.5046 0.9273 0.2575; 0.5123 0.7572 0.5090; 0.4996 0.9143 0.7492; 0.8323 0.2398 0.9947; 0.6676 0.1573 0.2561; 0.6698 0.9975 0.5027; 0.8328 0.2435 0.5066; 0.6697 0.1612 0.7449; 0.8266 0.4107 0.7480; 0.6593 0.4995 0.9919; 0.8347 0.9244 0.2551; 0.6726 0.5001 0.5117; 0.8302 0.7559 0.5064; 0.6701 0.6684 0.7538; 0.8358 0.9225 0.7522", "Mg": "0.1653 0.4066 0.2482; 0.3388 0.0005 0.0006; 0.3383 0.0050 0.4932; 0.3318 0.1609 0.7393; 0.5034 0.4148 0.7447; 0.3418 0.6660 0.7580; 0.6689 0.9942 0.9959; 0.8263 0.7616 0.9948", "Hf": "0.9978 0.4952 0.9850; 0.1573 0.7618 0.9839; 0.1655 0.7586 0.5109; 0.5015 0.2475 0.9915; 0.3340 0.6710 0.2288; 0.3333 0.4926 0.4939; 0.8354 0.4088 0.2509; 0.6708 0.6694 0.2442", "N": "0.9970 0.0023 0.1915; 0.1628 0.2352 0.1895; 0.9955 0.1678 0.4402; 0.1486 0.4154 0.4510; 0.9989 0.0066 0.6895; 0.1509 0.2539 0.6889; 0.9993 0.1730 0.9409; 0.1790 0.4099 0.9442; 0.9960 0.5142 0.1895; 0.1510 0.7607 0.1968; 0.9920 0.6613 0.4504; 0.1478 0.9224 0.4382; 0.9962 0.4986 0.7082; 0.1531 0.7568 0.7148; 0.9909 0.6651 0.9328; 0.1545 0.9332 0.9395; 0.3340 0.0001 0.2153; 0.5041 0.2434 0.2011; 0.3322 0.1892 0.4437; 0.5202 0.4114 0.4432; 0.3327 0.9820 0.6934; 0.5146 0.2424 0.6907; 0.3257 0.1723 0.9451; 0.4975 0.4250 0.9498; 0.3471 0.4911 0.2013; 0.5056 0.7660 0.1860; 0.3446 0.6750 0.4394; 0.5174 0.9099 0.4415; 0.3201 0.4958 0.6894; 0.5149 0.7498 0.6917; 0.3368 0.6616 0.9779; 0.5001 0.9041 0.9339; 0.6695 0.9995 0.2042; 0.8334 0.2366 0.1881; 0.6712 0.1643 0.4443; 0.8341 0.4144 0.4543; 0.6700 0.9979 0.6909; 0.8339 0.2489 0.6929; 0.6771 0.1671 0.9322; 0.8179 0.4068 0.9442; 0.6606 0.4906 0.1871; 0.8425 0.7596 0.2047; 0.6710 0.6639 0.4478; 0.8360 0.9173 0.4463; 0.6810 0.5079 0.6947; 0.8323 0.7537 0.6941; 0.6588 0.6595 0.9471; 0.8480 0.9263 0.9340"}}, "run_times": ["one phase's search with PET-MAD, and its r²SCAN+rVV10 relaxations in our DFT code, 2 runs (96 atoms): 214 to 272 s each on 8 vCPUs (AMD EPYC).", "one phase's r²SCAN+rVV10 relaxations in our DFT code as a clamped film, with starts and steps from PET-MAD (96 atoms): 95 s on 8 vCPUs (AMD EPYC).", "r²SCAN+rVV10 relaxations and responses to fields and strains, for 1 phase, in our DFT code (96 atoms): 710 s on 16 vCPUs (AMD EPYC).", "the phases relaxed again in r²SCAN, in our DFT code, with steps from PET-MAD (96 atoms): 168 s on 8 vCPUs (Intel Xeon).", "r²SCAN relaxations and responses to fields and strains, for 1 phase, in our DFT code (96 atoms): 608 s on 16 vCPUs (AMD EPYC).", "the phases relaxed again in PBEsol, in our DFT code, with steps from PET-MAD (96 atoms): 50 s on 8 vCPUs (AMD EPYC).", "PBEsol relaxations and responses to fields and strains, for 1 phase, in our DFT code (96 atoms): 565 s on 16 vCPUs (Intel Xeon).", "the phases relaxed again in LDA, in our DFT code, with steps from PET-MAD (96 atoms): 53 s on 8 vCPUs (AMD EPYC).", "LDA relaxations and responses to fields and strains, for 1 phase, in our DFT code (96 atoms): 366 s on 16 vCPUs (AMD EPYC).", "HSE06 single points in our DFT code, with a search for lower electronic states (96 atoms): 12 s on one H100."]}